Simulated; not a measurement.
{"formula": "CaPuF6", "space_group": "Fm-3m", "property": "effective masses", "method": {"name": "r²SCAN without spin–orbit coupling or phonons, as the bare bands' conductivity masses, averaged over each edge's carriers at 300 K", "program": "The DFT code and BoltzTraP2 26.3.1"}, "notes": ["The distance to the next band is the least at one k-point, among the states within 0.1 eV of the edge.", "The masses are averaged over magnetic domains.", "A density-of-states mass is that of one band with both spins which would hold as many carriers.", "The moments are held in their order, which a real crystal may have lost at 300 K. Another order, even of nearly the same energy, can halve or double a heavy mass.", "Values are capped at 50 mₑ. A heavier mass is only rough, and the interpolation's noise can make it far too light.", "In reality an actinide's 5f bands are much changed by spin–orbit coupling and by correlation, which are left out, so the figures for any edge that is made of them are only a rough guide.", "The remaining notes are on the crystal's structure and ground state.", "A partly filled 5f shell has several states in r²SCAN, and a calculation can end in one that is up to 0.1 eV per atom above the lowest, with another gap and another ranking of the magnetic orders.", "r²SCAN puts the filled 5f levels of plutonium too high and the empty ones too low, so the real gap may be much wider than r²SCAN's, as it was by 1.5 to 2 eV in our tests of three dioxides.", "r²SCAN can choose the wrong magnetic order, or give one to a crystal that really has none."], "caution": "Some of these results are doubtful; see the notes after them.", "values": {"electron_mass_mₑ": 23, "electron_density_of_states_mass_mₑ": 19, "effective_density_of_conduction_states_at_300_K_per_cm3": 2.1e+21, "conduction_bottom_at": "L", "distance_to_the_next_conduction_band_of_its_spin_eV": 0.0, "distance_to_the_conduction_bottom_of_the_other_spin_eV": 1.61, "hole_mass_mₑ": "over 50", "hole_density_of_states_mass_mₑ": 35, "effective_density_of_valence_states_at_300_K_per_cm3": 5.3e+21, "valence_top_at": "X", "distance_to_the_next_valence_band_of_its_spin_eV": 0.28, "distance_to_the_valence_top_of_the_other_spin_eV": "over 3"}, "structure": {"cell": {"a": 8.802}, "sites": [["Ca", "4a", 0, 0, 0], ["Pu", "4b", 0.5, 0.5, 0.5], ["F", "24e", 0.2558, 0, 0]], "relaxed_in": "r²SCAN", "starting_structure": "a calculated one from the Open Quantum Materials Database"}, "ground_state": {"method": "r²SCAN", "program": "dft", "energy_above_hull_meV_per_atom": 88, "magnetic_order": "ferromagnetic", "kind_of_order_is_decided_in_this_method": false}, "notes_on_the_results": {"notes": ["The valence band comes within 0.02 eV of its top at L too.", "Holes, whose edge lies at X: 8600 mₑ in all directions. Their band comes within 0.02 eV of that edge at L, where the gap counts as direct. Their density-of-states mass, that of one band with both spins which would hold as many carriers as all their valleys do, is 35.3 mₑ. At the edge's own wavevector, the next band of its spin lies 0.31 eV lower. Among the states within 0.1 eV of the edge, that vertical distance falls to about 0.28 eV. The other spin's edge lies about 3.36 eV lower.", "The gap of these bands, 1.18 eV, is well under HSE06's, 4.07, so their edges may be other states than the real ones, or have other shapes.", "The remaining notes are on the crystal's structure and ground state.", "The ground state's moments on plutonium are the spins alone, without the orbital moments that spin–orbit coupling brings. The real moments on plutonium, and their order, may be quite different, or they may vanish.", "The magnetic order is undecided, since the lowest states are too close to rank with confidence.", "A distortion to a lower symmetry strains the crystal by up to 1.1%, which is averaged out in the structure that is given."], "on_the_method": {"known_error": "We have no test on magnets or on bands as narrow as its electrons' and holes', whose masses depend strongly on the functional, and whose real carriers often hop as small polarons."}}, "run_times": {"this_property": ["r²SCAN single point with band energies (8 atoms, 6×6×6 k-mesh, bands at 44 k-points, spin-polarised): 47 s on 4 vCPUs (Intel Xeon).", "r²SCAN single point with band energies, 3 runs (8 atoms, 6×6×6 k-mesh, spin-polarised): from 15 s to 19 s (both of those: bands at 320 k-points) on 16 vCPUs (AMD EPYC), summing to 51 s.", "BoltzTraP2, band interpolation and Boltzmann transport (8 atoms, 5 bands, 179 irreducible k-points): 4 s on 4 vCPUs (AMD EPYC).", "Together these used 17 vCPU-minutes."]}}